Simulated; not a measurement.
{"formula": "YRhPt", "space_group": "Imma", "property": "plasma frequency and Fermi velocity", "method": {"name": "r²SCAN", "program": "The DFT code and BoltzTraP2 26.3.1", "known_error": "In our tests on 28 metals, its plasma frequencies missed the measured ones by 13% in the median and were mostly too high, most of all in the magnets Fe and FeSn, at 1.7 and 2.6 times the measured."}, "notes": ["BoltzTraP2 interpolated the bands from 280 irreducible k-points. The sums over the Fermi surface are at 300 K, without spin–orbit coupling. The plasma frequency is Drude's, unscreened. All electrons are taken to have one mean free path λ, which isn't calculated. Correlations that make electrons heavier are left out."], "structure": {"cell": {"a": 5.341, "b": 5.358, "c": 7.581}, "sites": [["Y", "4e", 0, 0.25, 0.6241], ["Rh", "4c", 0.25, 0.25, 0.25], ["Pt", "4a", 0, 0, 0]], "relaxed_in": "r²SCAN", "starting_structure": "a calculated one from the Open Quantum Materials Database"}, "values": {"plasma_frequency_eV": 4.1, "rms_fermi_velocity_1e5_m_per_s": 3.9, "resistivity_times_mean_free_path_1e-16_ohm_m2": 12.6, "lowest_plasma_frequency_eV": 3.81, "highest_plasma_frequency_eV": 4.35, "resistivity_times_mean_free_path_along_best_axis_1e-16_ohm_m2": 11.9, "resistivity_times_mean_free_path_along_worst_axis_1e-16_ohm_m2": 13.7}, "ground_state": {"method": "r²SCAN", "program": "dft", "energy_above_hull_meV_per_atom": 11, "magnetic_order": "none"}, "notes_on_the_results": {"notes": ["The plasma frequency is 4.35 eV along b, 4.11 along c and 3.81 along a, with a root mean square of 4.10. On their own k-mesh, these sums have 0.76 states per eV and atom at the Fermi level.", "The resistivity times λ is 11.9 × 10⁻¹⁶ Ω m² along b, 12.4 along c and 13.7 along a, with a harmonic mean of 12.6."]}, "run_times": {"this_property": ["r²SCAN single point with band energies, 2 runs (6 atoms, 432 k-points): 17 s (bands at 125 k-points) and 23 s (bands at 280 k-points) on 4 vCPUs (AMD EPYC).", "r²SCAN single point with band energies (6 atoms, 432 k-points, bands at 320 k-points): 8 s on 16 vCPUs (AMD EPYC).", "BoltzTraP2, band interpolation and Boltzmann transport, 2 runs (6 atoms, 5 bands): 5 s (125 irreducible k-points) and 5 s (280 irreducible k-points) on 4 vCPUs (AMD EPYC).", "Together these used 5.5 vCPU-minutes."]}}